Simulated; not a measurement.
{"formula": "LaAgGa2Al4", "space_group": "P4/mmm", "property": "optical response and colour of a metal", "method": {"name": "r²SCAN", "program": "dft", "known_error": "In our tests on 21 metals, its reflectance near 633 nm missed the measured one by 4 percentage points in the median, but by 19 to 28 in copper, TiN and AuAl₂, and in an earlier test by 38 in VN."}, "notes": ["The spectrum is that of independent particles, without local fields or spin–orbit coupling. The free electrons' damping isn't calculated, but taken as 0.1 eV. The transitions between bands are smeared by 0.1 eV, and their lifetimes, which would smooth peaks and dips, are left out.", "A reflectance is a flat surface's at normal incidence, and the colour is that of its mirror reflection in daylight. They and ε are means over polarisations. The film is free-standing and has that mean ε, and the sunlight is AM1.5G. The sphere is far smaller than the wavelength, and a value for a range is a mean over photon energy. The dip is the lowest clear local minimum from 390 to 750 nm, and its place is only rough.", "r²SCAN misplaces the f levels of La, so the transitions from or to them are unreliable.", "The lowest plasmon is taken as the first energy at which ε₁ rises through zero with an ε₂ under 2, or under 5 if that zero is sharp. The strongest peak of energy loss can lie far higher. Over 8 eV ε₁ often grazes zero, so the plasmon can be many eV wide, and another zero could have counted. Its energy hasn't been tested against measurement."], "structure": {"cell": {"a": 4.412, "c": 8.058}, "sites": [["La", "1a", 0, 0, 0], ["Ag", "1b", 0, 0, 0.5], ["Ga", "2h", 0.5, 0.5, 0.1513], ["Al", "4i", 0, 0.5, 0.3248]], "relaxed_in": "r²SCAN", "starting_structure": "a guess, made by putting other elements into another crystal's structure, and relaxing or resizing it with learned potentials"}, "values": {"unscreened_plasma_energy_of_free_electrons_eV": 3.79, "least_unscreened_plasma_energy_over_polarisations_eV": 3.16, "polarisation_of_plasmon_and_onset": "across c", "lowest_plasmon_eV": 13.77, "interband_onset_eV": null, "reflectance_percent": {"450 nm": 56, "550 nm": 53, "633 nm": 53, "650 nm": 54}, "permittivity_at_633_nm": {"ε1": 1.9, "ε2": 20}, "dip_in_reflectance": {"wavelength_nm": 570, "reflectance_percent": 51}, "interband_ε2": {"0.5 eV": 78, "0.75 eV": 48, "1 eV": 34, "1.25 eV": 35, "1.5 eV": 26, "2 eV": 20, "3 eV": 26, "5 eV": 6.9}, "colour_CIELAB": {"L*": 78, "a*": 0, "b*": -3, "C*": 3}, "sunlight_absorbed_by_an_opaque_piece_percent": 40, "daylight_through_a_10_nm_film_percent": 20, "width_of_hyperbolic_range_eV": 0.0, "absorption_of_a_small_sphere_in_water_um2_per_um3": {"400 to 700 nm": 11, "700 to 1350 nm": 4.5}, "mean_interband_ε2_from_800_to_2500_nm": 41}, "ground_state": {"method": "r²SCAN", "program": "dft", "energy_above_hull_meV_per_atom": 0, "magnetic_order": "none"}, "notes_on_the_results": {"notes": ["The free electrons' plasma energy is 3.79 eV (4.1 across c and 3.2 along c). The plasmon is given for light polarised across c, where the crystal conducts best. That polarisation's ε₁ first rises through zero at 2.05 eV, but with an ε₂ of 19 that is too damped to count as a plasmon. The lowest zero that is sharp, or has little loss, is the plasmon at 13.77 eV.", "Up to 8 eV, the mean ε₂ of the transitions between bands has a local peak of 26 at 3.0 eV. For light polarised across c, the ε₂ of the transitions between bands is already over 1 at 0.3 eV, the lowest energy that is looked at, so no onset is given. A clear window, in which it stays under 1 just above the plasmon, is looked for only where the plasmon lies under 5 eV.", "At 633 nm, by axis, ε is −1.7 + 19i across c and 9.2 + 22i along c. Depending on the polarisation, it reflects 55% across c and 51% along c, a contrast of 4 points.", "The absorption of a small sphere of it in water has no strong, clear peak between 0.5 and 5 eV, but rises to 59 μm² per μm³ by 5 eV. The sphere's plasmon needs ε₁ near −3.5 and a small ε₂.", "From 0.81 eV to 2.04 eV, ε₁ is negative for one polarisation and positive for another, and that is the widest of several such stretches. But to count as hyperbolic it has to be larger in size than ε₂ in both, and no such range is 0.05 eV wide. Within that stretch it comes nearest at 1.48 eV, where ε is −11 + 29i across c and 8.9 + 23i along c."]}, "run_times": {"this_property": ["r²SCAN single point with independent-particle optics (8 atoms, 384 k-points, 58 empty bands, k·p interpolation between the k-points): 6.8 min on 4 vCPUs (AMD EPYC)."]}}